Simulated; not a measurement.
{"formula": "CaMgRh2Ge2", "space_group": "P4mm", "property": "relaxed structure and formation energy", "method": {"name": "r²SCAN", "program": "dft", "known_error": "On alloys and other crystals with few anions or none in our tests, it missed measured formation enthalpies by 0.05 eV per atom and volumes by 1.5% on average. Its competing phases and elements may have used any of our builds. Put on one zero, their energies agreed within 0.13 meV per atom in nine of ten, but about one magnetic run in fifty ended in another state."}, "notes": ["A learned potential took the relaxation's first steps, and DFT finished it. No distortion of lower symmetry was looked for, except any that an order of spins or orbitals brings, so the crystal may be unstable against one.", "The hull is built from a list of measured and predicted phases of these elements, in the same method. Most of those were relaxed by a learned potential and then loosely by DFT, which in a few left the potential's cell as it was.", "In our tests the cohesive energies of 22 transition metals missed by 0.4 eV per atom on average, and a compound carries its elements' errors in proportion.", "The states at the Fermi level are averaged over about 0.1 eV.", "A label such as Ge1 counts that element's sites, in the structure's order.", "The formation energy is relative to fcc Ca, hcp Mg, fcc Rh and diamond Ge.", "Our list of phases has no other structure of this formula, so none was compared."], "structure": {"cell": {"a": 4.096, "c": 6.724}, "sites": [["Ca", "1a", 0, 0, 0], ["Mg", "1b", 0.5, 0.5, 0.3557], ["Rh", "2c", 0.5, 0, 0.6535], ["Ge", "1a", 0, 0, 0.4419], ["Ge", "1b", 0.5, 0.5, 0.8627]], "relaxed_in": "r²SCAN", "before_relaxation": {"source": "a calculated one from the Open Quantum Materials Database", "space_group": "P4mm", "cell": {"a": 4.131, "c": 6.778}, "sites": [["Ca", "1a", 0, 0, 0], ["Mg", "1b", 0.5, 0.5, 0.3582], ["Rh", "2c", 0.5, 0, 0.6535], ["Ge", "1a", 0, 0, 0.4394], ["Ge", "1b", 0.5, 0.5, 0.8648]]}}, "values": {"formation_energy_eV_per_atom": -0.688, "energy_above_hull_meV_per_atom": 71, "cohesive_energy_eV_per_atom": 4.43, "band_gap_eV": 0.0, "states_at_fermi_level_per_eV_per_atom": 0.42, "unenhanced_sommerfeld_coefficient_mJ_per_K2_per_mol_of_atoms": 0.98, "density_g_per_cm3": 6.11, "volume_Å3_per_atom": 18.8, "magnetic_order": "none", "dimensions_of_bonding": 3, "is_polar": true, "nearest_neighbours_Å": {"Rh–Ge": 2.48, "Mg–Rh": 2.86, "Ca–Ge": 2.97}, "neighbours": {"Ca": "5 Ge (1 at 2.97 and 4 at 3.04 Å), 4 Rh at 3.10 Å and 4 Mg at 3.76 Å [1 more Ge at 3.75 Å]", "Mg": "4 Rh at 2.86 Å, 6 Ge (4 at 2.95, 1 at 3.32 and 1 at 3.41 Å) and 4 Ca at 3.76 Å", "Rh": "4 Ge (2 at 2.48 and 2 at 2.49 Å), 2 Mg at 2.86 Å, 4 Rh at 2.90 Å and 2 Ca at 3.10 Å", "Ge1": "4 Rh at 2.49 Å, 4 Mg at 2.95 Å and 1 Ca at 2.97 Å", "Ge2": "4 Rh at 2.48 Å, 4 Ca at 3.04 Å and 2 Mg at 3.32 and 3.41 Å"}, "lowest_mixture_of_other_formulas": [{"formula": "CaRh2Ge2", "space_group": "I4/mmm", "share_of_atoms": 0.53, "formation_energy_eV_per_atom": -0.867, "structure_is_from": "the Materials Project"}, {"formula": "CaMgGe", "space_group": "Pnma", "share_of_atoms": 0.182, "formation_energy_eV_per_atom": -0.661, "structure_is_from": "the Materials Project"}, {"formula": "Mg2Rh3Ge", "space_group": "P-3m1", "share_of_atoms": 0.182, "formation_energy_eV_per_atom": -0.659, "structure_is_from": "OQMD"}, {"formula": "Mg3Rh2Ge2", "space_group": "Pbcm", "share_of_atoms": 0.106, "formation_energy_eV_per_atom": -0.564, "structure_is_by_analogy": true}], "energy_above_that_mixture_meV_per_atom": 71}, "notes_on_the_results": {"notes": ["No lower state came from starting with parallel or opposed spins."]}, "run_times": {"relaxation_and_ground_state": ["The learned potential PET-MAD, first guess at the structure, which DFT may not use (6 atoms): 14 s on 4 vCPUs (AMD EPYC).", "r²SCAN single point, 12 runs: from 10 s (6 atoms, 288 k-points, light settings) to 33 s (12 atoms, 144 k-points, spin-polarised, light settings) on 4 vCPUs (Intel Xeon), summing to 3.8 min.", "r²SCAN single point (12 atoms, 150 k-points, spin-polarised, light settings): 11 s on 16 vCPUs (Intel Xeon).", "r²SCAN relaxation (6 atoms, 384 k-points, 6 steps): 39 s on 4 vCPUs (Intel Xeon).", "r²SCAN single point with band energies (6 atoms, 384 k-points, bands at 193 k-points): 32 s on 4 vCPUs (Intel Xeon).", "Together these used 24 vCPU-minutes."]}}